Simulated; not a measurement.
{"formula": "CuAs2O4", "space_group": "P4_2/mbc", "property": "the elastic constants, and the bulk, shear and Young's moduli", "method": {"name": "small strains, starting from the crystal as relaxed in SCAN", "program": "VASP 6.6.1", "run_in": "SCAN", "as_run": ["VASP strained the relaxed crystal, in SCAN."], "by_quantity": ["bulk modulus: SCAN, Hill's mean"], "in_general": "The cell is strained slightly along each independent direction, its atoms are relaxed, and the elastic constants are read from the stresses, in the ground state's own method and magnetic order. The moduli are Hill's means for a dense polycrystal at 0 K. They say how a perfect crystal gives at first, and nothing of when it yields or breaks. Our DFT code, VASP or ABINIT gives the forces and stresses, and our own scripts fit the constants to them. Outside our DFT code they also relax the atoms, and they correct VASP's stress for its cutoff."}, "notes": ["VASP strained the relaxed crystal, in SCAN."], "caution": "Some of these results are doubtful; see the notes after them.", "values": {"bulk_modulus_in_GPa": 39, "shear_modulus_in_GPa": 17, "Young's_modulus_in_GPa": 45}, "structure": {"cell": {"a": 8.626, "c": 5.544}, "sites": [["Cu", "4d", 0, 0.5, 0.25], ["As", "8h", 0.1585, 0.2021, 0], ["O", "8g", 0.2033, 0.7033, 0.25], ["O", "8h", 0.1228, 0.4042, 0]], "relaxed_in": "SCAN", "starting_structure": "a measured one from the Crystallography Open Database"}, "notes_on_the_results": {"notes": ["Elastic constants in GPa (atoms relaxed under strains of about 1%, x along a and y in the plane of a and b): C₁₁ = 39.4, C₁₂ = 31.3, C₁₃ = 20.8, C₃₃ = 168, C₄₄ = 15.7, C₆₆ = 26.2.", "A polycrystal, by Hill's mean: bulk modulus 38.8 GPa, shear modulus 17.3 GPa, Young's modulus 45.3 GPa, Poisson's ratio 0.31. The crystal is so anisotropic that the mean is only a rough guide, since Reuss's and Voigt's bounds put the shear modulus between 11.5 and 23.2 GPa."]}, "run_times": {"this_calculation": ["The learned potential PET-OMat, finite-difference Hessian to precondition DFT's relaxation, 5 runs (28 atoms): 10 to 15 s each on 4 vCPUs (AMD EPYC), summing to 61 s.", "VASP, SCAN relaxation in a fixed cell for the elastic constants, 4 runs (28 atoms, 54 k-points, spin-polarised): from 33 min (6 steps) to 2.8 h (16 steps) on 32 vCPUs (AMD EPYC), summing to 5.1 h.", "VASP, SCAN relaxation in a fixed cell for the elastic constants (28 atoms, 54 k-points, spin-polarised, 2 steps): 13 min on 16 vCPUs (AMD EPYC).", "Together these used 167 vCPU-hours."]}}